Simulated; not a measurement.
{"material": "amorphous SiO₂/largely crystalline HfO₂ with an oxide layer of 75% Nb and 25% Y", "family": "dipole layers between amorphous silica and largely crystalline hafnia", "design": {"dopant": "Y", "codopant": "Nb", "share": 75}, "added_cations_1e14_per_cm2": {"Nb": 5.44, "Y": 1.81}, "method": "Learned potentials made this structure. NEP89 quenched the two films, and PET-MAD relaxed them, and then, with every mass set to 25 u, melted the middle of the stack at 5000 K, held it at 3200 K for 4.5 ps, cooled it to 1400 K in 9 ps and then to 100 K, and relaxed it. r²SCAN at 500 eV (PAW, Γ point, dipole correction) then relaxed it for up to 12 steps, towards 0.12 eV/Å. Atoms tagged 0 stayed where the potentials put them, and those tagged 2 moved as one body. The undoped stacks' and crystalline oxides' values were calculated beforehand in the DFT code, with the same PAW files. A threshold shift is the vacuum step of a blank, which is the same stack with a layer of HfO₂, less this stack's.", "check_against_measurements": "This method missed its check: for six elements, differences between mean shifts were 0.32 V off, where 0.25 was allowed and predicting no change gives 0.44. That supports a large change's direction, and not its size. The other quantities are unchecked. No measured shift was compared for Nb. Measured with Y alone, in other stacks: −0.14 V for 0.1 nm of its oxide, and −0.22 V for 0.7 nm (Zheng et al., IEEE Transactions on Electron Devices, 2022).", "limits": "There is no silicon channel, gate metal or fixed charge, and the layer was put at the interface by hand. The potentials have no explicit long-range electrostatics. PET-MAD's energies favour large dipoles more than r²SCAN's do, so it probably exaggerates differences between layers. The slab's free faces can set its gap. The melt's height is fixed by an assumed volume for each oxide, which the added thickness mostly repeats.", "note": "This is one small glass. Its step scatters from glass to glass by 0.6 to 1.2 V, depending on the layer, so only the mean of many is a prediction. A state's shares are as the DFT code divides it among the atoms, and another division would give other shares.", "zero_of_the_shifts": "The blank only adds HfO₂ to HfO₂, which should shift nothing, yet its vacuum step lies 0.26 ± 0.05 V from that of the stack with no layer, for an unknown cause. So the zero of these shifts is unsure by about that much, and those from the blank were mostly more negative than the measured ones. This layer's mean shift is negative from the blank and positive from the stack with no layer, so the calculation doesn't show which way it moves a threshold.", "threshold_shift_of_all_cells_V": {"mean": -0.268, "standard_error": 0.062, "cells": 126, "mean_from_the_stack_with_no_layer": 0.007}, "r2SCAN": {"vacuum_step_hafnia_less_silica_eV": -1.247, "slab_gap_eV": 3.274, "highest_filled_state_shares": {"Si": 0.0, "O": 0.95, "Hf": 0.04, "Nb": 0.0, "Y": 0.01}, "lowest_empty_state_shares": {"Si": 0.01, "O": 0.31, "Hf": 0.01, "Nb": 0.67, "Y": 0.0}, "threshold_shift_V": -0.605, "largest_force_left_eV_per_angstrom": 0.66, "dopants": {"Nb": {"effective_coordination_number": 4.49, "oxygen_bond_angstrom": 1.918, "share_of_its_oxygens_on_Si": 0.38, "share_of_its_oxygens_on_Hf": 0.29}, "Y": {"effective_coordination_number": 6.04, "oxygen_bond_angstrom": 2.307, "share_of_its_oxygens_on_Si": 0.18, "share_of_its_oxygens_on_Hf": 0.45}}, "Si_O_Si_bridges": 43, "oxygens_on_one_Si": 10, "O_O_bonds": 0}, "structure_from_the_learned_potentials": {"cell_angstrom": [10.5, 10.5, 30.0], "elements": "Si Si Si O O O O O Si O O O O O O O O O Si O Si O O O Si O O O O O Si O Si O O Si Si O Si Si Si O O O Si O O O Si O O Si O Si Si O O O O O O O O Si O O O Si Si O Si Si Hf O O Hf Hf O Hf O O O O O O Hf O Hf O Hf Hf O O Hf Hf O O O O Hf O O Hf O O O O Hf Hf Hf O Hf O O O O O Hf O O O O O Hf O Hf Hf O Hf O O O Hf O Hf O O O O O Hf O O O Nb O Nb Nb Nb O O O O O O Y O O O O Nb O Nb O O O O Y O O", "tags": "10100011001001011011010010101011010110001111011001101101000110010101100012212221222112122222121212221112112111221111212111212122111122222121112111111111111111111111111111", "positions_angstrom": [[6.162, 7.558, 11.354], [5.356, 6.507, 6.048], [5.634, 1.417, 9.34], [4.18, 5.397, 5.888], [1.628, 4.806, 5.816], [1.114, 8.47, 7.982], [6.154, 1.081, 12.5], [3.574, 3.114, 12.19], [8.049, 5.33, 6.26], [6.78, 2.412, 8.713], [10.095, 2.074, 10.486], [6.089, 2.103, 6.196], [2.906, 4.525, 8.112], [10.214, 1.966, 13.053], [0.042, 10.028, 6.184], [8.872, 4.036, 12.049], [7.233, 6.306, 11.397], [6.75, 5.894, 5.455], [2.958, 5.583, 9.361], [6.772, 8.922, 11.959], [1.043, 8.726, 6.39], [5.67, 7.95, 9.859], [2.514, 9.02, 5.831], [9.442, 9.755, 8.516], [0.642, 1.067, 9.733], [4.476, 9.098, 7.735], [0.662, 9.923, 10.13], [7.927, 3.803, 6.769], [2.984, 0.758, 12.699], [8.487, 1.21, 6.966], [7.822, 4.807, 11.071], [2.103, 1.572, 10.252], [0.017, 8.71, 9.14], [0.129, 6.498, 12.331], [3.513, 2.834, 6.175], [10.118, 3.014, 11.834], [9.416, 0.584, 13.305], [0.571, 7.324, 5.73], [4.574, 1.642, 6.548], [4.758, 7.742, 8.568], [3.202, 1.754, 11.396], [8.51, 0.282, 11.988], [6.527, 0.228, 10.03], [4.656, 1.805, 10.59], [0.358, 5.767, 6.169], [0.931, 3.935, 11.884], [10.35, 9.85, 13.648], [5.62, 6.753, 7.631], [9.351, 6.058, 8.695], [1.567, 5.74, 10.176], [8.72, 4.971, 9.713], [4.083, 9.208, 6.154], [4.082, 5.256, 10.506], [1.25, 5.524, 11.775], [9.804, 0.37, 7.388], [9.751, 7.38, 9.578], [4.896, 7.964, 5.429], [0.142, 5.61, 7.79], [4.504, 1.344, 8.152], [8.512, 0.98, 14.654], [2.61, 5.816, 12.646], [0.369, 1.413, 8.092], [4.37, 0.25, 5.73], [4.138, 5.703, 12.113], [9.456, 5.36, 5.434], [2.607, 0.302, 15.388], [3.315, 7.041, 8.735], [3.129, 1.375, 14.238], [6.961, 10.498, 11.607], [8.207, 6.273, 7.581], [3.06, 4.377, 6.488], [7.349, 2.369, 7.177], [6.334, 7.475, 19.196], [9.916, 5.184, 24.514], [6.419, 7.991, 24.57], [8.207, 10.113, 20.371], [1.169, 9.142, 24.139], [9.918, 10.434, 24.516], [8.167, 3.892, 24.144], [4.702, 8.729, 18.922], [1.168, 7.672, 22.748], [1.166, 5.148, 22.556], [2.916, 5.185, 24.51], [4.797, 3.493, 18.812], [6.499, 1.011, 20.823], [2.918, 1.309, 23.04], [9.898, 1.0, 20.884], [8.17, 9.141, 24.143], [6.415, 2.742, 24.571], [6.417, 1.305, 23.045], [1.167, 3.892, 24.138], [8.165, 2.421, 22.757], [4.723, 0.981, 18.928], [2.918, 6.559, 23.04], [8.127, 4.784, 20.531], [4.676, 10.398, 22.558], [6.481, 8.989, 20.666], [2.919, 7.995, 24.566], [4.673, 5.149, 22.558], [4.668, 3.892, 24.141], [10.12, 9.065, 20.286], [8.135, 3.488, 18.915], [1.242, 10.325, 20.417], [8.168, 7.672, 22.754], [2.77, 3.794, 20.348], [9.887, 6.285, 20.898], [8.167, 5.145, 22.56], [3.004, 7.594, 19.286], [9.778, 7.409, 19.159], [3.124, 2.252, 19.088], [4.67, 7.673, 22.752], [9.915, 1.306, 23.043], [5.078, 4.807, 13.057], [9.9, 3.695, 20.853], [6.373, 6.237, 20.873], [4.57, 6.25, 18.961], [8.167, 10.396, 22.561], [6.434, 2.292, 19.172], [6.417, 5.182, 24.517], [4.296, 4.494, 15.849], [6.776, 3.265, 14.045], [9.574, 2.434, 17.036], [1.166, 10.398, 22.556], [9.901, 2.379, 19.24], [9.921, 7.994, 24.566], [4.732, 10.121, 20.437], [4.671, 9.142, 24.141], [1.165, 2.421, 22.749], [1.069, 5.007, 20.394], [0.372, 4.14, 18.66], [2.86, 9.027, 20.68], [8.322, 7.77, 14.776], [6.419, 6.556, 23.044], [4.668, 2.423, 22.751], [9.917, 6.557, 23.042], [6.418, 10.432, 24.519], [2.919, 10.435, 24.509], [1.192, 6.639, 19.021], [2.916, 2.745, 24.564], [0.946, 4.942, 15.886], [4.641, 4.865, 20.409], [6.683, 2.121, 16.877], [9.918, 2.744, 24.568], [8.238, 0.939, 18.807], [1.366, 9.76, 16.459], [2.512, 2.814, 17.24], [2.448, 3.898, 15.788], [5.527, 2.94, 12.552], [8.387, 1.042, 16.492], [4.586, 2.045, 14.489], [2.916, 6.277, 20.913], [1.197, 1.312, 19.018], [9.586, 7.13, 17.106], [10.084, 10.277, 16.648], [7.327, 4.67, 16.252], [10.33, 7.778, 13.971], [8.188, 6.084, 18.999], [7.374, 9.93, 16.596], [1.332, 8.222, 15.572], [6.378, 3.692, 20.718], [7.977, 8.137, 16.529], [8.113, 8.648, 18.804], [6.017, 3.569, 15.69], [4.817, 7.18, 12.157], [2.988, 1.053, 20.875], [2.076, 2.642, 14.468], [1.874, 9.22, 18.229], [9.454, 4.756, 17.058], [6.581, 3.731, 11.14], [6.508, 7.269, 17.119]]}, "structure_after_r2SCAN": {"cell_angstrom": [10.5, 10.5, 30.0], "elements": "Si Si Si O O O O O Si O O O O O O O O O Si O Si O O O Si O O O O O Si O Si O O Si Si O Si Si Si O O O Si O O O Si O O Si O Si Si O O O O O O O O Si O O O Si Si O Si Si Hf O O Hf Hf O Hf O O O O O O Hf O Hf O Hf Hf O O Hf Hf O O O O Hf O O Hf O O O O Hf Hf Hf O Hf O O O O O Hf O O O O O Hf O Hf Hf O Hf O O O Hf O Hf O O O O O Hf O O O Nb O Nb Nb Nb O O O O O O Y O O O O Nb O Nb O O O O Y O O", "tags": "10100011001001011011010010101011010110001111011001101101000110010101100012212221222112122222121212221112112111221111212111212122111122222121112111111111111111111111111111", "positions_angstrom": [[6.139, 7.464, 11.372], [5.356, 6.507, 6.048], [5.688, 1.322, 9.3], [4.18, 5.397, 5.888], [1.628, 4.806, 5.816], [1.114, 8.47, 7.982], [6.331, 0.952, 12.407], [3.686, 3.169, 11.902], [8.049, 5.33, 6.26], [6.78, 2.412, 8.713], [10.069, 2.057, 10.422], [6.089, 2.103, 6.196], [2.906, 4.525, 8.112], [10.319, 1.849, 12.921], [0.042, 10.028, 6.184], [8.836, 3.941, 12.029], [7.218, 6.222, 11.375], [6.75, 5.894, 5.455], [2.981, 5.586, 9.369], [6.781, 8.838, 11.895], [1.043, 8.726, 6.39], [5.601, 7.891, 9.904], [2.514, 9.02, 5.831], [9.442, 9.755, 8.516], [0.642, 1.061, 9.696], [4.476, 9.098, 7.735], [0.689, 9.927, 10.113], [7.927, 3.803, 6.769], [2.814, 0.914, 12.576], [8.487, 1.21, 6.966], [7.821, 4.74, 11.03], [2.11, 1.638, 10.09], [0.017, 8.71, 9.14], [0.146, 6.527, 12.349], [3.513, 2.834, 6.175], [10.12, 2.97, 11.776], [9.496, 0.484, 13.223], [0.571, 7.324, 5.73], [4.574, 1.642, 6.548], [4.758, 7.742, 8.568], [3.196, 1.788, 11.237], [8.686, 0.032, 11.881], [6.676, 0.159, 9.927], [4.694, 1.515, 10.586], [0.358, 5.767, 6.169], [0.882, 3.952, 11.797], [10.44, 9.862, 13.854], [5.62, 6.753, 7.631], [9.351, 6.058, 8.695], [1.606, 5.783, 10.205], [8.749, 4.941, 9.702], [4.083, 9.208, 6.154], [4.104, 5.287, 10.528], [1.239, 5.534, 11.781], [9.804, 0.37, 7.388], [9.746, 7.38, 9.576], [4.896, 7.964, 5.429], [0.142, 5.61, 7.79], [4.504, 1.344, 8.152], [8.407, 1.035, 14.303], [2.604, 5.683, 12.72], [0.369, 1.413, 8.092], [4.37, 0.25, 5.73], [4.142, 5.58, 12.168], [9.456, 5.36, 5.434], [2.254, 0.718, 15.23], [3.315, 7.041, 8.735], [2.897, 1.662, 14.055], [7.112, 10.357, 11.499], [8.207, 6.273, 7.581], [3.06, 4.377, 6.488], [7.349, 2.369, 7.177], [5.96, 7.921, 18.584], [9.566, 5.579, 23.927], [6.07, 8.386, 23.982], [7.858, 10.509, 19.803], [0.82, 9.537, 23.551], [9.568, 10.829, 23.928], [7.817, 4.286, 23.556], [4.327, 9.169, 18.332], [0.818, 8.067, 22.161], [0.816, 5.543, 21.969], [2.567, 5.579, 23.922], [4.424, 3.935, 18.244], [6.141, 1.424, 20.25], [2.568, 1.703, 22.452], [9.538, 1.403, 20.29], [7.82, 9.536, 23.556], [6.065, 3.136, 23.983], [6.067, 1.7, 22.458], [0.817, 4.287, 23.551], [7.816, 2.816, 22.169], [4.352, 1.423, 18.35], [2.569, 6.953, 22.453], [7.781, 5.217, 19.941], [4.326, 10.792, 21.97], [6.121, 9.408, 20.061], [2.569, 8.389, 23.978], [4.323, 5.543, 21.971], [4.318, 4.287, 23.553], [9.74, 9.458, 19.77], [7.781, 3.917, 18.342], [0.888, 10.722, 19.805], [7.819, 8.066, 22.167], [2.406, 4.214, 19.783], [9.529, 6.704, 20.306], [7.817, 5.54, 21.972], [2.637, 8.036, 18.738], [9.468, 7.835, 18.568], [2.749, 2.69, 18.511], [4.32, 8.067, 22.164], [9.566, 1.701, 22.455], [5.1, 4.68, 13.144], [9.552, 4.099, 20.291], [6.052, 6.662, 20.258], [4.217, 6.689, 18.378], [7.817, 10.791, 21.973], [6.052, 2.732, 18.614], [6.067, 5.577, 23.93], [3.86, 4.94, 15.389], [6.776, 3.14, 13.841], [9.22, 2.801, 16.494], [0.816, 10.792, 21.969], [9.543, 2.788, 18.678], [9.571, 8.388, 23.979], [4.37, 10.552, 19.849], [4.322, 9.537, 23.553], [0.816, 2.816, 22.162], [0.708, 5.416, 19.819], [-0.04, 4.594, 18.097], [2.535, 9.432, 20.163], [8.134, 8.258, 14.299], [6.069, 6.95, 22.456], [4.318, 2.818, 22.163], [9.567, 6.952, 22.454], [6.068, 10.827, 23.932], [2.569, 10.83, 23.921], [0.861, 7.042, 18.447], [2.566, 3.139, 23.977], [0.424, 5.461, 15.177], [4.285, 5.299, 19.821], [6.316, 2.646, 16.411], [9.568, 3.138, 23.98], [7.861, 1.358, 18.242], [0.884, 10.078, 16.016], [2.04, 3.503, 16.776], [2.027, 4.443, 15.24], [5.603, 2.725, 12.415], [7.92, 1.462, 16.05], [4.416, 2.21, 14.259], [2.573, 6.691, 20.331], [0.84, 1.777, 18.436], [9.296, 7.511, 16.483], [9.548, 10.416, 16.411], [6.876, 5.204, 15.638], [10.259, 7.569, 14.173], [7.901, 6.48, 18.366], [6.836, 10.404, 16.13], [1.301, 8.418, 15.528], [6.022, 4.128, 20.141], [7.675, 8.694, 16.004], [7.787, 9.05, 18.234], [5.617, 4.066, 15.116], [4.86, 7.045, 12.268], [2.626, 1.465, 20.278], [1.938, 3.01, 14.088], [1.375, 9.712, 17.894], [8.958, 5.147, 16.584], [6.559, 3.683, 11.053], [6.23, 7.739, 16.528]]}, "run_times": ["melt and quench of 2 cells with the learned potential PET-MAD, 64 runs (170 atoms): 3,307 to 7,091 s each on 4 vCPUs (AMD EPYC, Intel Xeon).", "r²SCAN relaxation, 127 runs (170 atoms): 112 to 1,051 s each on 16 vCPUs (AMD EPYC, Intel Xeon).", "HSE06 single point, 4 runs (170 atoms): 429 to 949 s each on 16 vCPUs (AMD EPYC, Intel Xeon)."]}